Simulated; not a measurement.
{"formula": "Fe2Co3Si", "space_group": "Cmmm", "property": "magnetic moments under pressure", "method": {"name": "r²SCAN, from cells of slightly less and more volume with the shape and atoms relaxed, at 0 K", "program": "dft", "known_error": "In our tests of r²SCAN on three strongly magnetic metals, the net moment's fall with pressure was within 12% of the measured one in two of them, but three times too small in YFe₂, and in 29 crystals whose d ln m/d ln V was 1 or more, another meta-GGA found no magnetic order in half, and typically differed by a factor of two in the rest."}, "notes": ["The remaining notes are on the crystal's structure and ground state.", "r²SCAN puts the magnetic metals Cr, Fe and Co too low in energy beside many of their compounds, so one that has been made can seem unstable, most of all where that element is among its competing phases.", "r²SCAN can give a metal moments that are too large, or that the real one lacks, and can choose the wrong order."], "structure": {"cell": {"a": 3.97, "b": 11.923, "c": 2.83}, "sites": [["Fe", "4i", 0, 0.3337, 0], ["Co", "2c", 0.5, 0, 0.5], ["Co", "4j", 0, 0.1653, 0.5], ["Si", "2a", 0, 0, 0]], "relaxed_in": "r²SCAN", "starting_structure": "a calculated one from the Alexandria database"}, "values": {"log_moment_slope_with_log_volume": 0.46, "hydrostatic_bulk_modulus_GPa": 207}, "ground_state": {"method": "r²SCAN", "program": "dft", "energy_above_hull_meV_per_atom": 43, "magnetic_order": "ferromagnetic"}, "notes_on_the_results": {"notes": ["With 2% less and more volume (steps of 0.02 in ln V), and the shape and atoms relaxed, in the same magnetic order, the pressure changes by +4.33 and −3.94 GPa, which is a bulk modulus of 207 GPa. Each 1% of volume changes a by 0.31%, b by 0.30% and c by 0.39%.", "The integral of the spin density's size, which is 1.98 μB per atom, changes by −0.91% when squeezed and by +0.91% when stretched, so d ln m/d ln V is 0.46. The net moment changes by −0.076 and +0.075 μB per formula unit."]}, "run_times": {"this_property": ["r²SCAN relaxation in a fixed cell, 6 runs (6 atoms, 1,296 k-points, spin-polarised): from 13 s (1 step) to 22 s (3 steps) on 16 vCPUs (AMD EPYC), summing to 1.8 min."]}}